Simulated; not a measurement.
{"formula": "RbSn2Br5", "space_group": "I4/mcm", "property": "relaxed structure and ground state", "method": {"name": "PBE0", "program": "dft", "in_general": "The crystal is relaxed with density functional theory in a plane-wave PAW code, using PBE0, a hybrid functional with a quarter of exact exchange, with spin. DFT starts from a learned potential's guess (PET-MAD or PET-OMat) where that lies near the starting structure, and from the starting structure too where the guess goes far. A few collinear magnetic orders are tried wherever a moment survives, and the relaxation keeps the starting symmetry unless such an order lowers it. All this is at 0 K, for perfectly ordered crystals, without zero-point energy, spin–orbit coupling, a Hubbard U or long-range dispersion forces. Here r²SCAN relaxes each crystal first and searches its magnetic orders. PBE0 then relaxes it again on a coarser k-mesh, and its energy is corrected to the usual mesh by the change that r²SCAN shows between the two. In HSE06, where we tested it, that leaves an error of about 2 meV per atom in an insulator, and up to 20 in a metal. Where both functionals give a crystal no moments and a gap of over 0.15 eV, and r²SCAN shows that the coarser mesh displaces its structure, that is corrected in the same way.", "caveats": ["Here k is in the reciprocal axes of the conventional cell. PBE0 is meant for wide gaps. In our tests, those that it put under 5 eV were 0.5 eV too wide on average, though ZnO's and AgCl's were a little too narrow."]}, "values": {"volume_Å3_per_atom": 34.83, "density_g_per_cm3": 4.31, "formation_energy_eV_per_atom": -1.115, "band_gap_eV": 3.82, "least_direct_gap_eV": 4.01, "magnetic_order": "none"}, "structure": {"cell": {"a": 8.532, "c": 15.313}, "sites": [["Rb", "4a", 0, 0, 0.25], ["Sn", "8h", 0.1843, 0.6843, 0], ["Br", "4c", 0, 0, 0], ["Br", "16l", 0.1624, 0.6624, 0.3698]], "relaxed_in": "PBE0", "starting_structure": "a calculated one from the Materials Project", "before_relaxation": {"space_group": "I4/mcm", "cell": {"a": 8.472, "c": 15.096}, "sites": [["Rb", "4a", 0, 0, 0.25], ["Sn", "8h", 0.1815, 0.6815, 0], ["Br", "4c", 0, 0, 0], ["Br", "16l", 0.1631, 0.6631, 0.3672]]}}, "notes_on_the_results": {"notes": ["Relaxed RbSn₂Br₅: space group I4/mcm, 16 atoms in the primitive cell, 34.83 Å³ per atom, 4.31 g/cm³", "Neighbours: Rb has 10 Br (8 at 3.69 and 2 at 3.83 Å). Sn has 4 Br (2 at 2.72 and 2 at 3.12 Å, the nearest two 94° apart) [SnBr₄, all to one side, with angles of 80, 94 and 151°; 4 more Br at 3.57 Å]. Br1 has 4 Sn at 3.12 Å and 2 Rb at 3.83 Å. Br2 has 1 Sn at 2.72 Å and 2 Rb at 3.69 Å.", "Formation energy: −1.115 eV per atom, from bcc Rb (space group Im-3m), grey Sn (space group Fd-3m) and solid Br₂ (space group Cmce).", "Magnetism: no moments.", "r²SCAN had relaxed the crystal to 33.87 Å³ per atom.", "Band gap (PBE0): 3.82 eV, indirect, from a point near k = (0.3, 0.3, 1) to the zone-boundary point k = (0, 0, 1). The least direct gap is 4.01 eV, at the zone-boundary point k = (0, 0, 1). On this structure r²SCAN's gap is 2.67 eV, and its least direct gap is 2.87 eV. Here k is in the reciprocal axes of the conventional cell. PBE0 is meant for wide gaps. In our tests, those that it put under 5 eV were 0.5 eV too wide on average, though ZnO's and AgCl's were a little too narrow."]}, "run_times": {"this_calculation": ["r²SCAN single point, 4 runs (16 atoms): from 11 s (16 k-points, spin-polarised) to 15 s (75 k-points) on 4 vCPUs, summing to 51 s.", "r²SCAN relaxation (16 atoms, 16 k-points, 4 steps): 19 s on 4 vCPUs (Intel Xeon).", "PBE0 relaxation (16 atoms, 16 k-points, 5 steps): 87 s on 16 vCPUs (Intel Xeon).", "r²SCAN single point with band energies, 2 runs (16 atoms, 16 k-points): 6 s (bands at 26 k-points) and 11 s (bands at 38 k-points) on 16 vCPUs (AMD EPYC).", "PBE0 single point with band energies (16 atoms, 16 k-points, bands at 1 k-point): 35 s on 16 vCPUs (AMD EPYC).", "Together these used 42 vCPU-minutes."]}}